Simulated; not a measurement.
{"formula": "Sr2RuH6", "space_group": "Fm-3m", "property": "large polarons", "method": {"name": "r²SCAN, by Fröhlich's model and Feynman's solution of it, from the band masses, the Born charges and the vibrations at Γ", "program": "dft", "known_error": "In our tests on six simple semiconductors and halides, the electrons' coupling lay within 20% of the value that follows from measurements in five (listed by Devreese, arXiv:cond-mat/0004497) and was half of it in CuCl (whose measured phonon we took from memory), and holes, edges of d or f bands and compounds of Pb, Bi or Po weren't tested."}, "notes": ["Masses are in electron masses, at the polar phonons' energy from each band edge, and α is the Fröhlich coupling. The model leaves out short-range forces, which can trap a carrier whatever its α.", "The remaining notes are on the crystal's structure and ground state.", "The gap in r²SCAN is typically 20 to 30% too narrow, by our tests."], "structure": {"cell": {"a": 7.591}, "sites": [["Sr", "8c", 0.25, 0.25, 0.25], ["Ru", "4a", 0, 0, 0], ["H", "24e", 0.2261, 0, 0]], "relaxed_in": "r²SCAN", "starting_structure": "a measured one from the Crystallography Open Database"}, "values": {"electron_frohlich_coupling": 2.55, "electron_polaron_binding_meV": 100, "electron_polaron_mass_m_e": 1.2, "hole_frohlich_coupling": null, "hole_polaron_binding_meV": null, "hole_polaron_mass_m_e": null, "mean_longitudinal_polar_phonon_meV": 38}, "ground_state": {"method": "r²SCAN", "program": "dft", "energy_above_hull_meV_per_atom": 0, "magnetic_order": "none"}, "notes_on_the_results": {"notes": ["ε∞ is 4.00 and ε₀ is 9.83, and 1/ε∞ − 1/ε₀, as a mean over directions, is 0.148. The longitudinal polar modes that screen most lie between 28 and 194 meV. One mean stands for them only roughly.", "Electrons, at X: the conductivity mass is 0.73, and α uses ⟨√m⟩² = 0.74. Summed over the polar modes, α is 2.55, and with a mean phonon of 38 meV the length √(ħ/2mω) is 11.7 Å. The polaron is bound by 99.8 meV, and its mass is 1.2.", "Holes, at Γ: the conductivity mass is 15, and α uses ⟨√m⟩² = 12, over 3 bands. Summed over the polar modes, α is 10.46, and with a mean phonon of 38 meV the length √(ħ/2mω) is 2.8 Å. The polaron is bound by 548 meV, and its mass is 2400. The bands' mixing, which is left out, would make the polaron heavier. By direction and band, the masses run from about 2.6 to 29 or more, so one mass stands for them only roughly. The polaron's binding and mass are unsure, since so strongly coupled a carrier may well trap itself and hop, which a large polaron's model doesn't describe. None of these numbers for the holes counts as a value, since in r²SCAN another valley at W, or a flat stretch of the band, lies within 0.05 eV of their edge, and the model leaves that out."]}, "run_times": {"this_property": ["r²SCAN DFPT Γ-point phonons, permittivity and Born charges with their ground state (9 atoms, 5×5×5 k-mesh, further k-points of its own for the field's response): 20 s on 4 vCPUs (AMD EPYC).", "r²SCAN single point with band energies, 5 runs (9 atoms, 5×5×5 k-mesh): from 2 s (bands at 3 k-points) to 7 s (bands at 49 k-points) on 4 vCPUs (AMD EPYC), summing to 23 s.", "Together these used 2.9 vCPU-minutes."]}}